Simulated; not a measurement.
{"formula": "Li3AgO3", "space_group": "P4_2/mnm", "property": "refractive index and optical absorption", "method": {"name": "r²SCAN by independent particles, moved to HSE06's gap, without excitons, local fields, phonons or spin–orbit coupling", "program": "dft", "known_error": "In our tests on 54 crystals with direct gaps over 1.2 eV, it missed the refractive index measured below the gap by 3% on average, while Abbe numbers were about a quarter too high, and absorption near the edge was often only half the measured."}, "notes": ["If this gap lies between the filled and the empty d levels of Ag, excitations within that shell can absorb light far below it.", "The onsets share the error of HSE06's gap. In our one test on a compound with trivalent Cu, Ag or Au, the mixed-valent AgO, HSE06's gap was a few tenths of an eV narrower than the measured one, though it often overstates other metals' gaps between d levels.", "The remaining notes are on the crystal's structure and ground state.", "In our tests on oxides and fluorides of Cu or Ag that is beyond divalent, the gap in r²SCAN was typically 45 to 65% narrower than HSE06's, which may itself be too wide."], "structure": {"cell": {"a": 9.117, "c": 3.527}, "sites": [["Li", "4f", 0.1704, 0.1704, 0], ["Li", "8i", 0.1442, 0.5915, 0], ["Ag", "4f", 0.3835, 0.3835, 0], ["O", "4g", 0.3921, 0.6079, 0], ["O", "8i", 0.1663, 0.3826, 0]], "relaxed_in": "r²SCAN", "starting_structure": "a calculated one from the Open Quantum Materials Database"}, "values": {"refractive_index_at_long_wavelengths": 2.19, "electronic_permittivity": 4.8, "refractive_index_at_589_nm": 2.38, "refractive_index_at_589_nm_by_polarisation": {"across c": 2.63, "along c": 1.78}, "birefringence_at_long_wavelengths": 0.656, "birefringence_at_589_nm": 0.845, "abbe_number": 7.3, "onset_of_direct_absorption_at_1_per_μm_eV": 3.09, "onset_above_band_gap_eV": 0.23, "onset_of_direct_absorption_at_10_per_μm_eV": 3.16, "direct_absorption_at_589_nm_per_μm": 0, "efficiency_of_an_ideal_solar_cell_0.5_μm_thick_by_direct_absorption_percent": 3.4}, "ground_state": {"method": "r²SCAN", "program": "dft", "energy_above_hull_meV_per_atom": 0, "magnetic_order": "none"}, "notes_on_the_results": {"notes": ["Every transition is moved up by 1.17 eV, which makes the least direct gap 3.02 eV, as in HSE06. The band gap in HSE06 is 2.85 eV, and without phonons nothing is absorbed between the two.", "The transition across r²SCAN's least direct gap, at Γ, is forbidden or nearly so: its Kane energy 2|p|²/m is under 0.01 eV. The first transition at that point whose mean Kane energy is 1 eV or more lies 0.50 eV higher.", "The polarisations' onsets lie close together: their spread, from where one reaches 1 per μm to where all do, is 0.08 eV.", "Up to 10 eV, the mean ε₂, smoothed by 0.1 eV, has peaks of 9.7 at 3.8 eV, 6.3 at 5.2 eV and 4.9 at 8.0 eV.", "Sunlight (AM1.5G) offers 2.7 mA/cm² above the band gap of 2.85 eV, of which a film 500 nm thick on a mirror, with no reflection at its front, absorbs 1.5 by direct transitions. With only the radiative loss of a perfect absorber with that gap, a film's efficiency would be 3.4%.", "In hindsight, the test on AgO probably shows no error of HSE06's."]}, "run_times": {"this_property": ["HSE06 single point with band energies (28 atoms, 32 k-points, bands at 2 k-points): 18 s on 16 vCPUs (AMD EPYC).", "r²SCAN single point with independent-particle optics (28 atoms, 72 k-points, 162 bands, k·p interpolation between the k-points): 1.9 min on 4 vCPUs (Intel Xeon).", "r²SCAN single point with independent-particle optics (28 atoms, 72 k-points, 1 k-point for the optics, 38 empty bands): 34 s on 4 vCPUs (Intel Xeon).", "Together these used 15 vCPU-minutes."]}}